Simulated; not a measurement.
{"material": "amorphous Al₆₃Ge₂₀Si₁₇ oxide", "family": "silicate glasses and oxynitrides", "design": {"base": "Al", "second": "Si", "second_percent": 17, "third": "Ge", "third_percent": 20, "fourth": null, "fourth_percent": 0, "nitrogen": 0}, "nominal_atomic_percent": {"Al": 23.46, "Ge": 7.45, "O": 62.76, "Si": 6.33}, "method": "One cell of this glass, which learned potentials quenched from the melt and DFT then relaxed. One cell's values scatter about the glass's. Springs kept the hot anions from pairing. So fast a quench leaves more disorder than a real glass has, and the composition may really crystallise or unmix. VASP then calculated the cells in r²SCAN+rVV10 at one k-point, without spin. A cell counts as relaxed if no force is over 0.15 eV/Å. A learned potential proposes how the ions follow a strain or a field, and directions in which it slides are pinned. That can leave one cell's modulus a fifth too high. The moduli are Voigt's averages, an upper bound. Neighbours are counted within 1.32 times the cation's usual distance to its three nearest anions, and their means are over the cations. The mean bond length averages each kind of bond's median. The formation energy is from the elements' crystals and molecules, whose runs had their own cutoff and k-meshes, with no correction. The electrons' responses are plain r²SCAN's. The spectrum is of independent electrons on a finer mesh, with the empty bands raised by HSE06's shift. Tauc's line is fitted where α is 30,000 to 100,000 per cm, and no gap is given where it ends well below the cells' lowest transitions. The index is at 633 nm, from ε∞ in a finite field, with that spectrum's dispersion.", "check_against_measurements": {"summary": "Against measurements on dense films and bulk glasses of oxides and oxynitrides, this method's mean error, and its root-mean-square error in a change, were: density 1% low and 5% (45 cases); Young's modulus 18% low and 21% (29 cases); index 1% high and 3% (34 cases); dielectric constant κ 3% low and 37% (76 cases); Tauc gap 13% low and 23% (31 cases, and 1 with no value). Over amorphous materials of all sorts, they were 1% high and 2% for 50 bond lengths, and 1% high and 13% for 53 coordination numbers. No formation energy or thermal conductivity was compared.", "properties": {"density": {"bar": "met", "least_change_taken_as_resolved": "12%"}, "Young's modulus": {"bar": "missed, with an error in a change of 21% (23% among films), against a bar of 11% and 64% for predicting no change", "least_change_taken_as_resolved": "26%"}, "refractive index": {"bar": "missed, with an error in a change of 4.1% among films, against a bar of 3.5% and 19% for predicting no change", "least_change_taken_as_resolved": "7%"}, "dielectric constant κ": {"bar": "missed, with an error in a change of 37% (45% among films), against a bar of 15% and 90% for predicting no change", "least_change_taken_as_resolved": "57%"}, "Tauc gap": {"bar": "missed, with an error in a change of 23%, against a bar of 9% and 39% for predicting no change", "least_change_taken_as_resolved": "26%"}, "mean bond length": {"bar": "missed, with an error in a change of 2.7% among films, against a bar of 2% and 22% for predicting no change", "least_change_taken_as_resolved": "4%"}, "mean coordination number": {"bar": "missed, with an error in a change of 13% (15% among films), against a bar of 10% and 69% for predicting no change", "least_change_taken_as_resolved": "17%"}}}, "atoms_in_the_cell": {"Al": 24, "Ge": 8, "O": 64, "Si": 6}, "density_g_per_cm3": 3.453, "youngs_modulus_gpa": 130.607, "mean_coordination": 4.553, "mean_bond_length_angstrom": 1.796, "formation_energy_ev_per_atom": -2.813, "static_dielectric_constant": 8.179, "refractive_index": 1.681, "tauc_gap_ev": 5.126, "bulk_modulus_gpa": 90.241, "shear_modulus_gpa": 51.879, "electronic_dielectric_constant": 2.783, "hse06_gap_between_levels_at_gamma_ev": 5.214, "failures": [], "structure_from_the_learned_potential": {"cubic_cell_side_angstrom": 10.513, "positions_angstrom": {"Al": [[5.874, 0.836, 1.428], [2.302, 5.254, 9.109], [10.15, 3.79, 8.414], [7.751, 4.306, 10.367], [10.126, 8.965, 1.46], [5.542, 5.654, 1.372], [1.991, 2.476, 9.316], [1.629, 0.153, 6.802], [6.86, 0.47, 4.029], [3.735, 9.264, 5.447], [9.414, 0.864, 2.219], [2.038, 7.95, 0.589], [0.179, 6.668, 7.64], [10.359, 0.648, 9.613], [6.907, 4.966, 4.436], [1.639, 3.076, 6.49], [5.266, 8.456, 0.799], [2.206, 5.166, 1.311], [7.228, 4.502, 7.496], [10.129, 4.029, 2.323], [3.922, 1.238, 3.844], [7.674, 8.288, 5.454], [6.88, 0.22, 9.512], [5.052, 2.682, 10.487]], "Ge": [[4.347, 3.532, 7.583], [3.834, 4.725, 3.958], [5.203, 6.44, 8.764], [1.635, 2.471, 3.285], [7.094, 3.226, 2.456], [7.397, 7.771, 2.91], [2.683, 0.104, 0.999], [9.203, 9.413, 7.644]], "O": [[6.008, 3.317, 7.352], [0.206, 10.341, 7.928], [3.654, 9.017, 1.02], [9.594, 4.534, 3.945], [1.934, 6.77, 7.862], [1.995, 6.872, 2.173], [1.538, 4.003, 8.09], [1.685, 0.922, 10.271], [9.653, 0.045, 0.678], [5.848, 7.467, 2.186], [6.634, 6.089, 7.929], [2.149, 8.83, 9.495], [7.304, 9.236, 3.959], [7.468, 8.982, 7.082], [9.361, 8.969, 5.662], [1.194, 2.478, 4.92], [5.227, 5.195, 4.845], [0.007, 2.39, 9.374], [4.031, 5.148, 8.452], [7.981, 4.786, 5.936], [0.686, 7.862, 4.171], [3.262, 8.253, 4.157], [8.754, 7.909, 1.929], [5.361, 6.873, 10.472], [8.538, 0.034, 8.899], [6.58, 1.711, 10.336], [6.364, 9.788, 0.501], [10.172, 3.543, 6.597], [9.904, 9.936, 3.168], [3.556, 2.977, 3.713], [5.952, 4.37, 0.011], [2.484, 5.75, 4.466], [1.361, 9.399, 1.476], [7.683, 1.118, 2.541], [0.963, 10.341, 5.245], [4.357, 7.858, 8.251], [5.584, 2.645, 1.814], [5.759, 0.065, 8.195], [8.351, 3.915, 8.733], [10.449, 2.213, 2.516], [1.951, 1.666, 7.556], [8.29, 5.963, 0.038], [8.481, 3.487, 1.342], [0.069, 7.665, 0.263], [7.091, 3.127, 4.164], [2.548, 6.36, 10.442], [10.44, 5.564, 9.072], [2.647, 9.166, 6.924], [6.834, 0.66, 5.746], [4.208, 1.06, 0.649], [2.306, 3.924, 10.452], [3.328, 3.614, 6.222], [1.487, 4.056, 2.562], [5.327, 0.436, 3.15], [3.596, 0.474, 5.338], [9.598, 7.852, 8.186], [6.775, 5.068, 2.557], [10.274, 6.035, 6.11], [2.504, 0.985, 2.686], [0.065, 5.223, 1.094], [3.943, 2.59, 9.035], [5.394, 8.975, 5.907], [7.518, 6.82, 4.445], [3.991, 5.144, 2.134]], "Si": [[0.04, 9.294, 4.541], [9.606, 4.691, 5.545], [6.205, 10.089, 6.762], [9.868, 6.22, 0.035], [2.763, 8.161, 8.218], [2.131, 7.196, 3.754]]}}, "structure_relaxed_by_dft": {"cubic_cell_side_angstrom": 10.52, "positions_angstrom": {"Al": [[5.879, 0.844, 1.435], [2.297, 5.254, 9.115], [10.155, 3.792, 8.419], [7.754, 4.321, 10.372], [10.136, 8.972, 1.459], [5.542, 5.659, 1.378], [1.993, 2.472, 9.322], [1.632, 0.15, 6.808], [6.864, 0.47, 4.036], [3.742, 9.266, 5.448], [9.417, 0.868, 2.216], [2.043, 7.952, 0.591], [0.182, 6.668, 7.642], [10.367, 0.647, 9.617], [6.913, 4.98, 4.441], [1.636, 3.079, 6.494], [5.274, 8.457, 0.804], [2.214, 5.169, 1.312], [7.238, 4.498, 7.493], [10.137, 4.036, 2.317], [3.92, 1.24, 3.851], [7.653, 8.298, 5.459], [6.886, 0.219, 9.527], [5.052, 2.686, 10.502]], "Ge": [[4.351, 3.526, 7.585], [3.834, 4.73, 3.971], [5.203, 6.433, 8.773], [1.633, 2.475, 3.286], [7.107, 3.231, 2.462], [7.409, 7.776, 2.912], [2.687, 0.096, 0.996], [9.209, 9.419, 7.641]], "O": [[6.016, 3.314, 7.338], [0.214, 10.345, 7.935], [3.659, 9.01, 1.017], [9.594, 4.544, 3.937], [1.938, 6.77, 7.868], [1.994, 6.875, 2.169], [1.539, 3.995, 8.099], [1.683, 0.923, 10.28], [9.665, 0.047, 0.678], [5.855, 7.47, 2.187], [6.637, 6.08, 7.931], [2.154, 8.833, 9.501], [7.306, 9.245, 3.956], [7.469, 8.984, 7.096], [9.351, 8.977, 5.66], [1.185, 2.492, 4.925], [5.232, 5.208, 4.849], [0.003, 2.388, 9.373], [4.026, 5.141, 8.459], [7.992, 4.795, 5.938], [0.68, 7.87, 4.168], [3.26, 8.261, 4.157], [8.777, 7.906, 1.936], [5.368, 6.873, 10.482], [8.546, 0.029, 8.913], [6.582, 1.711, 10.348], [6.366, 9.797, 0.51], [10.176, 3.546, 6.602], [9.91, 9.949, 3.166], [3.553, 2.977, 3.72], [5.958, 4.374, 0.011], [2.476, 5.758, 4.474], [1.365, 9.402, 1.482], [7.685, 1.127, 2.545], [0.958, 10.347, 5.254], [4.362, 7.855, 8.25], [5.589, 2.652, 1.819], [5.756, 0.059, 8.215], [8.358, 3.927, 8.739], [10.452, 2.219, 2.519], [1.959, 1.665, 7.556], [8.3, 5.975, 0.026], [8.494, 3.504, 1.334], [0.077, 7.674, 0.259], [7.105, 3.142, 4.176], [2.548, 6.361, 10.446], [10.458, 5.563, 9.079], [2.65, 9.169, 6.923], [6.839, 0.656, 5.754], [4.21, 1.064, 0.657], [2.305, 3.923, 10.46], [3.325, 3.628, 6.222], [1.487, 4.064, 2.562], [5.329, 0.444, 3.156], [3.604, 0.473, 5.348], [9.616, 7.857, 8.192], [6.78, 5.075, 2.556], [10.293, 6.032, 6.111], [2.508, 0.982, 2.691], [0.067, 5.231, 1.092], [3.949, 2.585, 9.044], [5.403, 8.975, 5.913], [7.515, 6.825, 4.452], [3.991, 5.149, 2.14]], "Si": [[0.03, 9.303, 4.542], [9.614, 4.693, 5.54], [6.208, 10.095, 6.779], [9.879, 6.231, 0.031], [2.767, 8.165, 8.219], [2.126, 7.203, 3.751]]}}, "run_times": ["melt and quench on the learned potential PET-MAD-S 1.6 (with VASP's single points, to correct its pressure), 6 runs (102 atoms): 2,890 to 13,043 s each on 4 vCPUs (AMD EPYC, Intel Xeon).", "r²SCAN+rVV10 relaxation in VASP, 6 runs (102 atoms): 389 to 1,115 s each on 16 vCPUs (AMD EPYC, Intel Xeon).", "r²SCAN response to a field in VASP, 4 runs (102 atoms): 1,185 to 2,141 s each on 16 vCPUs (AMD EPYC).", "r²SCAN+rVV10 force constants in VASP, 4 runs (102 atoms): 765 to 1,463 s each on 16 vCPUs (AMD EPYC, Intel Xeon).", "r²SCAN+rVV10 elastic constants in VASP, 6 runs (102 atoms): 1,446 to 2,728 s each on 16 vCPUs (AMD EPYC, Intel Xeon).", "HSE06 levels in VASP, 4 runs (102 atoms): 139 to 187 s each on 16 vCPUs (AMD EPYC, Intel Xeon).", "r²SCAN optical spectrum in VASP, 4 runs (102 atoms): 473 to 659 s each on 16 vCPUs (AMD EPYC, Intel Xeon)."]}